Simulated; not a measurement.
{"formula": "La4TiO4Se4", "space_group": "C2/m", "property": "electronic permittivity and Born charges", "method": {"name": "HSE06 perturbation theory, with the ions held, on the structure from r²SCAN", "program": "dft", "known_error": "In our tests of HSE06 on 19 crystals without moments, the electronic permittivity was typically 2% from the measured one, and at worst 35% too low."}, "notes": ["The indices and the reflectance, at normal incidence, hold well below the gap and above the vibrations, and the polarisability is by Clausius and Mossotti's relation. A single permittivity is a mean over directions, and the single index and the reflectance follow from the mean electronic permittivity. The principal indices are listed lowest first, and the birefringence is their spread.", "Tensors have x along a and y in the plane of a and b, and a Born tensor is that of the atom at its site's listed position, with a row for each direction of the field. An element's sites are numbered in the structure's order."], "caution": "Some of these results are doubtful; see the notes after them.", "structure": {"cell": {"a": 16.536, "b": 3.924, "c": 10.017, "beta": 117.81}, "sites": [["La", "4i", 0.2245, 0, 0.3222], ["La", "4i", 0.4762, 0, 0.6724], ["Ti", "2a", 0, 0, 0], ["O", "4i", 0.0497, 0, 0.2126], ["O", "4i", 0.3176, 0, 0.5914], ["Se", "4i", 0.1154, 0, 0.6292], ["Se", "4i", 0.3854, 0, 0.9823]], "relaxed_in": "r²SCAN", "starting_structure": "a calculated one, made by putting other elements into a structure from the Materials Project or the Crystallography Open Database and relaxing it with the learned potential PET-OMat"}, "values": {"electronic_permittivity": 6.07, "refractive_index": 2.46, "principal_refractive_indices": [2.261, 2.388, 2.719], "birefringence": 0.457, "reflectance_below_the_gap": 0.179, "electronic_polarisability_Å3_per_formula_unit": 43.1, "electronic_permittivity_tensor": [[5.47, 0, 0.29], [0, 7.39, 0], [0.29, 0, 5.35]], "born_charges_e": [{"site": "La1", "mean": 4.32, "tensor": [[4.28, 0, 0.88], [0, 4.57, 0], [0.89, 0, 4.12]]}, {"site": "La2", "mean": 4.13, "tensor": [[3.99, 0, -0.53], [0, 4.16, 0], [-0.7, 0, 4.23]]}, {"site": "Ti", "mean": 5.23, "tensor": [[2.62, 0, -0.57], [0, 7.97, 0], [0.02, 0, 5.09]]}, {"site": "O1", "mean": -3.1, "tensor": [[-1.95, 0, 0.56], [0, -2.93, 0], [0.47, 0, -4.42]]}, {"site": "O2", "mean": -3.01, "tensor": [[-3.27, 0, -0.1], [0, -2.93, 0], [-0.17, 0, -2.82]]}, {"site": "Se1", "mean": -2.51, "tensor": [[-2.85, 0, -0.17], [0, -2.88, 0], [-0.04, 0, -1.82]]}, {"site": "Se2", "mean": -2.44, "tensor": [[-1.51, 0, -0.35], [0, -3.98, 0], [-0.46, 0, -1.83]]}]}, "ground_state": {"method": "r²SCAN", "program": "dft", "energy_above_hull_meV_per_atom": 17, "magnetic_order": "none"}, "notes_on_the_results": {"notes": ["Those differ slightly, which adds to the error of any difference between the runs, and can by itself fail a check.", "The field's first k-mesh was too coarse, so HSE06's response is from a finer one.", "Where the gap without exact exchange is narrow or closed, as it is here, HSE06's electronic permittivity can be far off.", "The structure's stability wasn't tested in HSE06. In r²SCAN a vibration at Γ is imaginary, at 113i cm⁻¹.", "The remaining notes are on the crystal's structure and ground state.", "At its size, the gap in r²SCAN is typically 20 to 40% too narrow, by our tests, and can be under half the real one."]}, "run_times": {"this_property": ["HSE06 single point (13 atoms, 36 k-points): 24 s on 16 vCPUs (AMD EPYC).", "HSE06 DFPT permittivity and Born charges with their ground state (13 atoms, 36 k-points): 21 min on 32 vCPUs (AMD EPYC).", "r²SCAN DFPT permittivity and Born charges with their ground state (13 atoms, 36 k-points): 1.8 min on 16 vCPUs (AMD EPYC).", "r²SCAN DFPT permittivity and Born charges with their ground state (13 atoms, 81 k-points, 192-point k-mesh for the density and further k-points of its own for the field's response): 3.1 min on 16 vCPUs (AMD EPYC).", "HSE06 DFPT permittivity and Born charges with their ground state (13 atoms, 108 k-points, further k-points of its own for the field's response): 8.5 min on 32 vCPUs (AMD EPYC).", "Together these used 17 vCPU-hours."]}}